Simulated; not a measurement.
{"formula": "Cu3Fe(PO4)4", "space_group": "Pm", "property": "magnetic ground state among collinear orders", "method": {"name": "r²SCAN+U (U = 3 eV on Cu and 2.5 eV on Fe)", "program": "dft", "known_error": "On oxides and halides with a U in our tests, it told rightly whether a magnet has a net moment or is an antiferromagnet in 158 of 184, missed measured ordered moments by 0.3 μB on average, and gave an order to 10 of 11 that really have none. Its competing phases and elements may have used one too. Put on one zero, their energies agreed within 0.13 meV per atom in nine of ten, but about one magnetic run in fifty ended in another state."}, "notes": ["The moments are spins alone, and a site's is that within a sphere whose radius is about 0.4 of its atom's shortest bond.", "A label such as Cu1 counts that element's sites, in the structure's order.", "Moments that are too large can reverse the polarisation's sign, as they do in iron."], "caution": "Some of these results are doubtful; see the notes after them.", "structure": {"cell": {"a": 5.05, "b": 5.94, "c": 9.917, "beta": 92.65}, "sites": [["Cu", "1a", 0, 0, 0], ["Cu", "1a", 0.2377, 0, 0.4976], ["Cu", "1b", 0.5039, 0.5, 0.8794], ["Fe", "1b", 0.8413, 0.5, 0.4015], ["P", "1a", 0.4245, 0, 0.8035], ["P", "1a", 0.8046, 0, 0.2933], ["P", "1b", 0.3237, 0.5, 0.5818], ["P", "1b", 0.9529, 0.5, 0.0802], ["O", "1a", 0.1078, 0, 0.3235], ["O", "1a", 0.1276, 0, 0.8286], ["O", "1a", 0.4546, 0, 0.6501], ["O", "1a", 0.7715, 0, 0.1378], ["O", "1b", 0.012, 0.5, 0.2318], ["O", "1b", 0.2718, 0.5, 0.7326], ["O", "1b", 0.6147, 0.5, 0.5578], ["O", "1b", 0.6507, 0.5, 0.0528], ["O", "2c", 0.0897, 0.3, 0.0126], ["O", "2c", 0.1576, 0.3082, 0.509], ["O", "2c", 0.5787, 0.1984, 0.8692], ["O", "2c", 0.6746, 0.2087, 0.3529]], "relaxed_in": "r²SCAN+U (U = 3 eV on Cu and 2.5 eV on Fe)", "starting_structure": "a calculated one from the Materials Project"}, "values": {"magnetic_order": "ferromagnetic", "kind_of_order_is_decided_in_this_method": false, "net_moment_μB_per_formula_unit": 5.45, "magnetisation_T": 0.21, "site_moments_μB": {"Cu1": 0.11, "Cu2": 0.34, "Cu3": 0.06, "Fe": 3.97, "O5": 0.1, "O7": 0.07, "O12": 0.11}, "spin_polarisation_at_fermi_level_percent": -15, "list_of_orders": [{"order": "spins opposed in all of the Fe–Fe pairs at 5.06 Å and none at 9.92 Å", "energy_meV_per_magnetic_atom": -4.8}, {"order": "spins opposed in none of the Fe–Fe pairs at 5.06 Å and all at 9.92 Å", "energy_meV_per_magnetic_atom": -3.7}, {"order": "parallel spins", "energy_meV_per_magnetic_atom": -1.5}, {"order": "spins opposed in all of the Fe–Fe pairs at 5.06 Å and all at 9.92 Å", "energy_meV_per_magnetic_atom": -1.3}, {"order": "parallel spins on Fe with Cu2 opposed", "energy_meV_per_magnetic_atom": 0}]}, "ground_state": {"method": "r²SCAN+U", "program": "dft", "energy_above_hull_meV_per_atom": 130}, "notes_on_the_results": {"notes": ["By their coarse meshes of k-points, the list's energies can be several meV off.", "The polarisation is averaged over about 0.1 eV, and is negative since it favours the minority spin.", "The magnetic order is undecided, since the lowest states are too close to rank with confidence. One of them has a net moment of 5.0 μB per formula unit, and the values are for another.", "This is the lowest state found from 13 collinear starts. The list's distances and energies, per Fe, are from rougher runs with fewer k-points, on the structure relaxed from parallel spins. With the two compared states relaxed and with the full k-points, the best other state lies 2.6 meV per Fe higher. The list leaves out the state without moments, which lies at +3429.", "The electrons with a U may settle in several states, and this is the lowest that a search found in this cell.", "It isn't a half-metal: the minority spin has a gap of 0.48 eV, but the Fermi level lies 0.05 eV below it.", "The crystal comes out as a metal with its U, which suits insulators: a U favours moments, and an order of charges or orbitals that would open a gap can be missed."]}}